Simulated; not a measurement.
{"property": "core-level binding energies and their shifts (XPS)", "surface": "Mo(110), with half a layer of O in threefold hollows (2×1)", "species": "HfCp2Cl2 (dichlorobis(cyclopentadienyl)hafnium), adsorbed whole. Its Hf is bonded to 1 O of the surface; 1 of its Cl is bonded to 1 Mo of the surface; 1 of its Cl is bonded to 2 Mo of the surface.", "structure_from": "r²SCAN+rVV10 in our DFT code relaxed it, after a search with a learned potential. It's the lowest structure found in which the adsorbate stays whole, and its reactions, which may lead lower, weren't searched for. In that functional it lies at -1.89 eV from the clean slab and the free adsorbate.", "series": ["Core levels after adsorption of compounds of Hf on Mo(110), with half a layer of O in threefold hollows (2×1), changing the ligands", "Core levels after adsorption of HfCp2Cl2 on metals with adsorbed O, changing the metal, with its usual cover of O", "Core levels after adsorption of HfCp2Cl2 on the metals, nitrides and oxides that meet in selective deposition, changing the surface"], "slab": "The slab was cut from the bulk crystal, with 4 atomic layers. The lowest 2 are held at the bulk's places. Here its cell has 64 Mo, 8 O, Hf, 10 C, 10 H and 2 Cl in all, on 1.12 nm², which makes 0.89 of the added species per nm². The pattern of O is borrowed from W(110).", "definition": "A binding energy is the energy that takes one electron out of that atom's core shell, with the other electrons relaxed and the nuclei held, as in the main line of an X-ray photoelectron spectrum (XPS). It counts from the Fermi level. For a shift from a gas, the clean face's work function is added. A shift is this line less the other, so that a positive one is a higher binding energy. Its initial-state part is the change in the depth of the shell's Kohn–Sham level without a hole, and its final-state part is the rest, which is negative where the hole is better screened. Satellites, multiplets and vibrations are left out.", "method": "Plane-wave PAW DFT in VASP 6.6.1, in r²SCAN, RPBE and PBEsol, all on that one structure, with a cutoff of 450 eV, real-space projectors, Gaussian smearing of 0.15 eV, a Γ-centred 3×3 mesh, and the Coulomb kernel cut off across the vacuum. The PAW files are Mo_sv, O, Hf_sv_GW, C, H and Cl_GW. Each energy is the difference of two self-consistent total energies, with and without the hole (ΔSCF). The hole is spherical and has no spin, and the rest of the core is frozen. The runs have no spin. The electron goes to the Fermi level. Our own classical correction, for a charge and its mirror image with the calculated dipole, takes out the repulsion of the hole's periodic images. Charges are Bader's, from critic2, and count the hole's own. They're only a rough guide to a shift, since a hole makes its atom's basin swell, and the border between two atoms of one element moves easily. So a species' gain of Bader electrons overstates what the hole draws from the slab, most of all where its atom is bonded to the surface. A bond here is a distance within about 0.4 Å of the sum of two covalent radii.", "scale": "The calculation gives only differences, so each functional is made to match one measured line of each element, which no shift depends on: Hf 4f7/2 at 14.2 eV from the Fermi level in hafnium (as given by the X-Ray Data Booklet); Cl 2p3/2 at 207.39 eV in HCl gas (as given by Beach, 1985); C 1s at 290.84 eV in CH4 gas (as given by Wang and Chong, 2025); Mo 3d5/2 at 227.9 eV from the Fermi level in molybdenum (as given by the X-Ray Data Booklet); O 1s at 539.9 eV in H2O gas (as given by Ozaki et al., 2016).", "known_errors": "Our lab check was on faces of metals, clean and with atoms or small molecules. r²SCAN missed 19 measured shifts of the substrate's own top atoms by 0.07 eV on average, or 20% of their mean size (RPBE by 0.06 eV and PBEsol by 0.06 eV), and by 0.1 at most, and had the right sign in 15 of the 15 of 0.2 eV or more. It missed 34 binding energies by 0.20 eV on average, or 0.05% (RPBE by 0.26 eV and PBEsol by 0.27 eV), and by 0.7 at most. In a change of those from one species or surface to another it missed by 0.29 eV, or 23% of the changes' mean size. That met our own marks. It had no case like this one, with such a species on this sort of substrate, so these values' errors may be larger. A transition metal's own line in a compound is less sure: r²SCAN missed 6 measured shifts of Ti, Cr, Fe and Co between gases by 0.45 eV on average, or 18% (HSE06 by 0.30 eV). The scale of Hf is set in a metallic crystal, and carries over to other materials less well. On such scales r²SCAN's binding energies of gases were off from measurements by -0.1 to +0.1 eV for Sn, -1.2 to -0.3 eV for Ti, -1.1 to -0.3 eV for Cr, +0.3 to +0.4 eV for Fe and +0.2 to +0.9 eV for Co (at most 0.3%), and no other element was tested. A distance between such a line and another element's has that error too, and shifts between like compounds should be surer. On the molecules by which we chose the PAW files, r²SCAN's shifts differed on average from those of all-electron PySCF, whose whole core relaxes, by 0.04 eV for Hf (2%; 3 molecules; 0.25 eV in the final-state part alone), 0.09 eV for Cl (3%; 7 molecules; 0.03 eV in the final-state part alone), 0.05 eV for C (1%; 10 molecules; 0.03 eV in the final-state part alone), 0.17 eV for Mo (3%; 4 molecules; 0.04 eV in the final-state part alone) and 0.03 eV for O (2%; 8 molecules; 0.05 eV in the final-state part alone). In tests on Al, Cu or Ru, a line moved by 0.02 eV on average and 0.07 at most with the holes twice as far apart, at the same coverage (6 holes, in PBEsol); by 0.01 eV on average and 0.02 at most with a finer k-mesh (6 holes, in PBEsol); by 0.04 eV on average and 0.14 at most with a cutoff of 600 eV and exact projectors (6 holes, in r²SCAN). At the top of a tall species the holes' distance moved one by 0.11 eV. No thicker slab of a metal was tested. No shift of a surface species from a free molecule was checked against measurements, and such a one also has the error of the face's vacuum level. The lines are for this coverage, and include the field of the species in the other cells. In three PBEsol tests outside metals, a quarter of the coverage moved a line by 0.14 to 0.37 eV, or 14 to 27% of the species' change to the vacuum level. A line also depends on its structure: bonds 0.02 Å shorter moved one molecule's Hf 4f by 0.22 eV.", "substrate": {"about": "Its own lines are of a hole in a supercell of 64 atoms of the bulk crystal, at the slab's calculated lattice. The scales' crystals have lattices of their own, so even a pure metal's line can differ a little from the one that sets its scale.", "binding_energy_eV": {"Mo 3d5/2": {"r²SCAN": 227.9, "RPBE": 227.9, "PBEsol": 227.9}}, "clean_face's_work_function_eV": {"r²SCAN": 5.09, "RPBE": 4.9, "PBEsol": 5.16}, "work_function_with_the_species_in_r²SCAN_eV": 3.49}, "lines": [{"line": "Hf 4f7/2", "atom": "Hf1", "which_is": "Hf in HfCp2Cl2, bonded to 10 C and 2 Cl, and to O of the surface", "atoms_like_it_with_itself": 1, "bond_lengths_ang": {"C": "2.48 to 2.55", "Cl": [2.64, 2.78], "surface O": [2.15]}, "height_over_the_clean_face's_outermost_heavy_atom_ang": 2.3, "binding_energy_eV": {"r²SCAN": 16.86, "RPBE": 16.66, "PBEsol": 16.52}, "shifts": [{"from": "free HfCp2Cl2's Hf bonded to 2 Cl and 10 C", "eV": {"r²SCAN": -0.26, "RPBE": -0.38, "PBEsol": -0.27}, "initial-state_part_in_r²SCAN_eV": 1.74, "final-state_part_in_r²SCAN_eV": -2.0}], "in_r²SCAN": {"bader_charge_without_and_with_the_hole_e": [2.24, 2.02], "species'_gain_of_bader_electrons_with_the_hole": 0.82, "correction_for_the_hole's_images_already_included_eV": -0.02}}, {"line": "Cl 2p3/2", "atom": "Cl2", "which_is": "Cl in HfCp2Cl2, bonded to Hf, and to 2 Mo of the surface", "atoms_like_it_with_itself": 1, "bond_lengths_ang": {"Hf": [2.78], "surface Mo": [2.66, 2.72]}, "height_over_the_clean_face's_outermost_heavy_atom_ang": 1.2, "binding_energy_eV": {"r²SCAN": 198.97, "RPBE": 198.97, "PBEsol": 199.01}, "shifts": [{"from": "free HfCp2Cl2's Cl bonded to Hf", "eV": {"r²SCAN": -0.13, "RPBE": -0.27, "PBEsol": -0.12}, "initial-state_part_in_r²SCAN_eV": 2.23, "final-state_part_in_r²SCAN_eV": -2.36}], "in_r²SCAN": {"bader_charge_without_and_with_the_hole_e": [-0.65, -0.06], "species'_gain_of_bader_electrons_with_the_hole": 0.46, "correction_for_the_hole's_images_already_included_eV": -0.02}}, {"line": "C 1s", "atom": "C3", "which_is": "C in HfCp2Cl2, bonded to H, 2 C and Hf", "atoms_like_it_with_itself": 10, "bond_lengths_ang": {"H": [1.08], "C": [1.42, 1.42], "Hf": [2.5]}, "height_over_the_clean_face's_outermost_heavy_atom_ang": 3.9, "doubt": "With a hole in every cell the work function is under 2 eV, so the species probably draws too many electrons. In one such test, putting the holes twice as far apart cut those by 30%, and the line by 0.11 eV.", "binding_energy_eV": {"r²SCAN": 285.22, "RPBE": 285.19, "PBEsol": 285.22}, "shifts": [{"from": "free HfCp2Cl2's C bonded to H, 2 C and Hf", "eV": {"r²SCAN": -0.23, "RPBE": -0.33, "PBEsol": -0.24}, "initial-state_part_in_r²SCAN_eV": 1.22, "final-state_part_in_r²SCAN_eV": -1.45}], "in_r²SCAN": {"bader_charge_without_and_with_the_hole_e": [-0.18, -1.3], "species'_gain_of_bader_electrons_with_the_hole": 0.61, "range_of_the_like_atoms'_initial-state_shifts_from_this_one_eV": [-0.18, 0.14], "correction_for_the_hole's_images_already_included_eV": -0.1}}, {"line": "Cl 2p3/2", "atom": "Cl4", "which_is": "Cl in HfCp2Cl2, bonded to Hf, and to Mo of the surface", "atoms_like_it_with_itself": 1, "bond_lengths_ang": {"Hf": [2.64], "surface Mo": [2.62]}, "height_over_the_clean_face's_outermost_heavy_atom_ang": 1.5, "binding_energy_eV": {"r²SCAN": 198.8, "RPBE": 198.82, "PBEsol": 198.83}, "shifts": [{"from": "free HfCp2Cl2's Cl bonded to Hf", "eV": {"r²SCAN": -0.3, "RPBE": -0.42, "PBEsol": -0.29}, "initial-state_part_in_r²SCAN_eV": 1.93, "final-state_part_in_r²SCAN_eV": -2.23}], "in_r²SCAN": {"bader_charge_without_and_with_the_hole_e": [-0.65, -0.04], "species'_gain_of_bader_electrons_with_the_hole": 0.45, "correction_for_the_hole's_images_already_included_eV": -0.03}}, {"line": "Mo 3d5/2", "atom": "Mo5", "which_is": "surface Mo bonded to O and 10 Mo, and to Cl of the species", "atoms_like_it_with_itself": 2, "bond_lengths_ang": {"O": [2.2], "Mo": "2.56 to 3.28", "species Cl": [2.62]}, "height_over_the_clean_face's_outermost_heavy_atom_ang": -1.0, "binding_energy_eV": {"r²SCAN": 228.09, "RPBE": 228.04, "PBEsol": 228.05}, "shifts": [{"from": "the substrate's own line", "eV": {"r²SCAN": 0.19, "RPBE": 0.15, "PBEsol": 0.16}, "initial-state_part_in_r²SCAN_eV": 0.36, "final-state_part_in_r²SCAN_eV": -0.17}], "in_r²SCAN": {"bader_charge_without_and_with_the_hole_e": [0.41, -0.02], "correction_for_the_hole's_images_already_included_eV": 0.0}}, {"line": "O 1s", "atom": "O6", "which_is": "surface O bonded to 3 Mo, and to Hf of the species", "atoms_like_it_with_itself": 1, "bond_lengths_ang": {"Mo": [2.09, 2.12, 2.2], "species Hf": [2.15]}, "height_over_the_clean_face's_outermost_heavy_atom_ang": 0.2, "binding_energy_eV": {"r²SCAN": 530.72, "RPBE": 530.74, "PBEsol": 530.98}, "in_r²SCAN": {"bader_charge_without_and_with_the_hole_e": [-1.22, -0.82], "correction_for_the_hole's_images_already_included_eV": -0.01}}, {"line": "Mo 3d5/2", "atom": "Mo7", "which_is": "surface Mo bonded to 2 O and 10 Mo, and to Cl of the species", "atoms_like_it_with_itself": 1, "bond_lengths_ang": {"O": [2.03, 2.12], "Mo": "2.60 to 3.28", "species Cl": [2.72]}, "height_over_the_clean_face's_outermost_heavy_atom_ang": -1.1, "binding_energy_eV": {"r²SCAN": 228.32, "RPBE": 228.27, "PBEsol": 228.28}, "shifts": [{"from": "the substrate's own line", "eV": {"r²SCAN": 0.42, "RPBE": 0.38, "PBEsol": 0.38}, "initial-state_part_in_r²SCAN_eV": 0.51, "final-state_part_in_r²SCAN_eV": -0.09}], "in_r²SCAN": {"bader_charge_without_and_with_the_hole_e": [0.64, 0.18], "correction_for_the_hole's_images_already_included_eV": 0.0}}], "agreement_of_the_functionals": {"shifts_whose_sign_they_agree_on": 6, "shifts_whose_sign_they_disagree_on": 0, "their_mean_span": "0.10 eV, or 40% of the shifts' mean size"}, "clean_face's_top_atoms'_binding_energies_in_r²SCAN_eV": ["O bonded to 3 Mo, 0.0 Å deep: 530.12", "Mo bonded to 2 O and 10 Mo, 1.1 Å deep: 228.29", "Mo bonded to O and 10 Mo, 1.2 Å deep: 228.05", "Mo bonded to 14 Mo, 3.4 Å deep: 228.01"], "structure": {"about": "In Å, with z along the outward normal. The atoms with lines are numbered, and the rest of the species and the slab's nearest atoms follow.", "cell_ang": [[10.891, 0.0, 0.0], [-3.63, 10.268, 0.0], [0.0, 0.0, 24.0]], "atoms": ["Hf1 0.00 0.00 0.00", "Cl2 1.78 1.85 -1.07", "C3 -0.34 1.87 1.61", "Cl4 -1.86 -1.68 -0.82", "Mo5 -1.59 -1.04 -3.35", "O6 -0.01 -0.10 -2.14", "Mo7 0.44 1.54 -3.42", "C -0.97 2.29 0.41", "C -2.07 1.44 0.18", "C -2.15 0.52 1.26", "C -1.10 0.81 2.16", "H 0.53 2.33 2.05", "H -0.65 3.09 -0.23", "H -2.75 1.48 -0.66", "H -2.88 -0.26 1.37", "H -0.91 0.28 3.08", "C 2.32 -0.47 0.94", "C 1.42 -0.63 2.00", "C 0.56 -1.72 1.69", "C 0.99 -2.27 0.45", "C 2.06 -1.49 -0.02", "H 3.09 0.29 0.86", "H 1.38 -0.02 2.88", "H -0.24 -2.10 2.30", "H 0.55 -3.11 -0.06", "H 2.61 -1.64 -0.94", "O -1.04 2.45 -2.37", "Mo 1.30 -1.08 -3.45", "O -2.84 7.53 -2.35", "Mo -4.15 -1.11 -3.43", "Mo 3.04 1.54 -3.39", "Mo -0.51 4.07 -3.47", "Mo -0.63 -3.57 -3.52", "Mo 1.30 2.81 -5.69", "Mo -0.52 0.23 -5.63", "Mo -2.44 1.57 -3.54", "Mo -2.35 -2.32 -5.68", "Mo 3.89 -0.96 -3.51", "O 4.51 2.44 -2.28", "Mo -3.24 -3.67 -3.44", "O -1.93 4.99 -2.32", "Mo 2.09 4.18 -3.52", "Mo -3.24 0.22 -5.69", "Mo 2.19 0.25 -5.68", "Mo -1.42 2.80 -5.66", "Mo -1.41 6.62 -3.45", "Mo 0.38 -2.32 -5.64", "O -4.69 -2.73 -2.31", "O -5.55 -0.16 -2.31"]}, "run_times": ["the ground state of a slab in VASP, in PBEsol and then RPBE and then r²SCAN (95 atoms): 3,806 s on 16 vCPUs (Intel Xeon).", "a core hole of a slab in VASP, in PBEsol and then RPBE and then r²SCAN, 7 runs (95 atoms): 2,982 to 5,400 s each on 16 vCPUs (AMD EPYC, Intel Xeon)."]}